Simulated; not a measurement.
{"series": "The resistance that guests add to the Σ5 (210)[001] symmetric tilt boundary of Mo (bcc)", "what_changes": "the guest", "about": "These values are gathered from the members' own records, and the series may have further members that aren't given here. A pair of members is compared in the methods that have both. The methods disagree on it if two put it in opposite orders, each by more than any stated margin, and it's otherwise too close to tell if one is within that margin. Signs are counted likewise. A percentage is null where the mean size is within the margin. Agreement between methods doesn't show that they're right.", "quantities": [{"quantity": "the added specific resistance at 1.13 guests per nm², in fΩ m²", "methods_and_checks": [{"for": ["Ag", "Al", "B", "C", "Cl", "Cu", "F", "H", "Mg", "N", "Ni", "O", "P", "Ru", "S", "Sc", "Si", "Sn", "Ta", "Ti", "W", "Zn"], "about": "Landauer transmission from plane-wave DFT, in r²SCAN, PBEsol and LAK (the meta-GGA of Lebeda, Aschebrock and Kümmel), across one flat, ordered boundary that r²SCAN relaxed from potentials' proposals. The resistance leaves out the perfect crystals' ballistic one. We found no usable measurement of what a known amount of an impurity adds to a boundary's resistance. On elemental metals' clean boundaries this method missed its lab check, as in earlier studies, since real polycrystals resisted up to several times as much. The guests are an ordered array, relaxed from the lowest site that a dilute search found."}, {"for": ["Mn"], "about": "The resistance leaves out the perfect crystals' ballistic one. We found no usable measurement of what a known amount of an impurity adds to a boundary's resistance. On elemental metals' clean boundaries this method missed its lab check, as in earlier studies, since real polycrystals resisted up to several times as much. The guests are an ordered array, relaxed from the lowest site that a dilute search found."}], "members": [{"member": "Ag", "note": "The clean boundary has 0.946 fΩ m² in r²SCAN. In r²SCAN and PBEsol and LAK this cell or the clean one lacks the second, refined self-consistent run, so their difference is less sure.", "r²SCAN": 0.053, "PBEsol": 0.043, "LAK": 0.071}, {"member": "Al", "note": "The clean boundary has 0.946 fΩ m² in r²SCAN. In r²SCAN and PBEsol and LAK this cell or the clean one lacks the second, refined self-consistent run, so their difference is less sure.", "r²SCAN": 0.017, "PBEsol": 0.007, "LAK": 0.036}, {"member": "B", "note": "The clean boundary has 0.946 fΩ m² in r²SCAN. From its start at the searched site the grains slid by 0.5 Å, and neighbours' distances changed by up to 0.9 Å. So the boundary has changed its form, and the added resistance includes that. In r²SCAN and PBEsol and LAK this cell or the clean one lacks the second, refined self-consistent run, so their difference is less sure.", "r²SCAN": -0.083, "PBEsol": -0.09, "LAK": -0.078}, {"member": "C", "note": "The clean boundary has 0.946 fΩ m² in r²SCAN. In r²SCAN and PBEsol and LAK this cell or the clean one lacks the second, refined self-consistent run, so their difference is less sure.", "r²SCAN": -0.01, "PBEsol": -0.014, "LAK": -0.001}, {"member": "Cl", "note": "The clean boundary has 0.946 fΩ m² in r²SCAN. In r²SCAN and PBEsol and LAK this cell or the clean one lacks the second, refined self-consistent run, so their difference is less sure.", "r²SCAN": -0.045, "PBEsol": -0.047, "LAK": -0.045}, {"member": "Cu", "note": "The clean boundary has 0.946 fΩ m² in r²SCAN. In r²SCAN and PBEsol and LAK this cell or the clean one lacks the second, refined self-consistent run, so their difference is less sure.", "r²SCAN": -0.028, "PBEsol": -0.034, "LAK": -0.018}, {"member": "F", "note": "The clean boundary has 0.946 fΩ m² in r²SCAN. In r²SCAN and PBEsol and LAK this cell or the clean one lacks the second, refined self-consistent run, so their difference is less sure.", "r²SCAN": -0.079, "PBEsol": -0.081, "LAK": -0.072}, {"member": "H", "note": "The clean boundary has 0.946 fΩ m² in r²SCAN. In r²SCAN and PBEsol and LAK this cell or the clean one lacks the second, refined self-consistent run, so their difference is less sure.", "r²SCAN": 0.012, "PBEsol": 0.008, "LAK": 0.016}, {"member": "Mg", "note": "The clean boundary has 0.946 fΩ m² in r²SCAN. In r²SCAN and PBEsol and LAK this cell or the clean one lacks the second, refined self-consistent run, so their difference is less sure.", "r²SCAN": 0.05, "PBEsol": 0.045, "LAK": 0.063}, {"member": "Mn", "r²SCAN": -0.028, "PBEsol": -0.029, "LDA": -0.028}, {"member": "N", "note": "The clean boundary has 0.946 fΩ m² in r²SCAN. In r²SCAN and PBEsol and LAK this cell or the clean one lacks the second, refined self-consistent run, so their difference is less sure.", "r²SCAN": 0.047, "PBEsol": 0.029, "LAK": 0.071}, {"member": "Ni", "note": "The clean boundary has 0.946 fΩ m² in r²SCAN. In r²SCAN and PBEsol and LAK this cell or the clean one lacks the second, refined self-consistent run, so their difference is less sure.", "r²SCAN": -0.038, "PBEsol": -0.04, "LAK": -0.03}, {"member": "O", "note": "The clean boundary has 0.946 fΩ m² in r²SCAN. In r²SCAN and PBEsol and LAK this cell or the clean one lacks the second, refined self-consistent run, so their difference is less sure.", "r²SCAN": -0.024, "PBEsol": -0.028, "LAK": -0.017}, {"member": "P", "note": "The clean boundary has 0.946 fΩ m² in r²SCAN. In r²SCAN and PBEsol and LAK this cell or the clean one lacks the second, refined self-consistent run, so their difference is less sure.", "r²SCAN": 0.01, "PBEsol": -0.003, "LAK": 0.03}, {"member": "Ru", "note": "The clean boundary has 0.946 fΩ m² in r²SCAN. In r²SCAN and PBEsol and LAK this cell or the clean one lacks the second, refined self-consistent run, so their difference is less sure.", "r²SCAN": -0.007, "PBEsol": -0.005, "LAK": -0.012}, {"member": "S", "note": "The clean boundary has 0.946 fΩ m² in r²SCAN. In r²SCAN and PBEsol and LAK this cell or the clean one lacks the second, refined self-consistent run, so their difference is less sure.", "r²SCAN": 0.019, "PBEsol": 0.002, "LAK": 0.042}, {"member": "Sc", "note": "The clean boundary has 0.946 fΩ m² in r²SCAN. In r²SCAN and PBEsol and LAK this cell or the clean one lacks the second, refined self-consistent run, so their difference is less sure.", "r²SCAN": 0.014, "PBEsol": 0.011, "LAK": 0.022}, {"member": "Si", "note": "The clean boundary has 0.946 fΩ m² in r²SCAN. In r²SCAN and PBEsol and LAK this cell or the clean one lacks the second, refined self-consistent run, so their difference is less sure.", "r²SCAN": 0.006, "PBEsol": -0.006, "LAK": 0.024}, {"member": "Sn", "note": "The clean boundary has 0.946 fΩ m² in r²SCAN. In r²SCAN and PBEsol and LAK this cell or the clean one lacks the second, refined self-consistent run, so their difference is less sure.", "r²SCAN": 0.043, "PBEsol": 0.043, "LAK": 0.048}, {"member": "Ta", "note": "The clean boundary has 0.946 fΩ m² in r²SCAN. In r²SCAN and PBEsol and LAK this cell or the clean one lacks the second, refined self-consistent run, so their difference is less sure.", "r²SCAN": -0.004, "PBEsol": -0.002, "LAK": -0.007}, {"member": "Ti", "note": "The clean boundary has 0.946 fΩ m² in r²SCAN. In r²SCAN the guest hardly binds to this boundary, if at all, so it wouldn't gather there. Its site lies 3.6 Å from the plane, inside a grain. In r²SCAN and PBEsol and LAK this cell or the clean one lacks the second, refined self-consistent run, so their difference is less sure.", "r²SCAN": 0.034, "PBEsol": 0.034, "LAK": 0.038}, {"member": "W", "note": "The clean boundary has 0.946 fΩ m² in r²SCAN. In r²SCAN the guest hardly binds to this boundary, if at all, so it wouldn't gather there. Its site lies 3.6 Å from the plane, inside a grain. In r²SCAN and PBEsol and LAK this cell or the clean one lacks the second, refined self-consistent run, so their difference is less sure.", "r²SCAN": 0.005, "PBEsol": 0.004, "LAK": 0.006}, {"member": "Zn", "note": "The clean boundary has 0.946 fΩ m² in r²SCAN. In r²SCAN and PBEsol and LAK this cell or the clean one lacks the second, refined self-consistent run, so their difference is less sure.", "r²SCAN": 0.003, "PBEsol": -0.009, "LAK": 0.022}], "agreement": {"margin": 0.028, "PBEsol against r²SCAN": {"on_each_member's_sign": {"agree": 9, "disagree": 0, "too_close_to_tell": 14}, "on_each_pair's_order": {"agree": 146, "disagree": 0, "too_close_to_tell": 107}, "mean_difference": -0.00561, "mean_absolute_difference_as_percent_of_the_mean_size": 20.8, "mean_absolute_difference_in_changes_between_members_as_percent_of_their_mean_size": 15.5}, "LAK against r²SCAN": {"on_each_member's_sign": {"agree": 9, "disagree": 0, "too_close_to_tell": 13}, "on_each_pair's_order": {"agree": 131, "disagree": 0, "too_close_to_tell": 100}, "mean_difference": 0.00973, "mean_absolute_difference_as_percent_of_the_mean_size": 36.5, "mean_absolute_difference_in_changes_between_members_as_percent_of_their_mean_size": 22.9}}}]}